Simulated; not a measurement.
{"formula": "SrCa2Ti2O7", "space_group": "I4/mmm", "property": "infrared spectrum", "method": {"name": "r²SCAN, from the harmonic vibrations at Γ and the Born charges", "program": "dft", "known_error": "In our tests of r²SCAN on 200 measured infrared and Raman lines of 41 crystals, half of the frequencies were within 1.6% and nine in ten within 7%, soft ones worst, but no intensity was compared with a measurement."}, "notes": ["By symmetry, the optical modes are 4A1g + B1g + 5Eg, seen in Raman spectra alone; 5A2u + 6Eu, seen in infrared spectra alone; and B2u, seen in neither.", "Only a few kinds of bond are examined in naming a mode's motion, so it may also stretch others.", "The lines are at their harmonic, transverse frequencies. Stability away from Γ wasn't calculated. Intensities are areas, averaged over directions and for a mole of the formula as it's written. A relative one has the largest as 100, and is null where symmetry forbids the line. Brackets give the direction of the field that is absorbed. Only the main shares of the kinetic energy are given.", "The remaining notes are on the crystal's structure and ground state.", "The gap in r²SCAN is typically 20 to 30% too narrow, by our tests."], "caution": "Some of these results are doubtful; see the notes after them.", "structure": {"cell": {"a": 3.869, "c": 19.597}, "sites": [["Sr", "2a", 0, 0, 0], ["Ca", "4e", 0, 0, 0.1854], ["Ti", "4e", 0, 0, 0.3975], ["O", "2b", 0, 0, 0.5], ["O", "4e", 0, 0, 0.2998], ["O", "8g", 0, 0.5, 0.1013]], "relaxed_in": "r²SCAN", "starting_structure": "a calculated one, made by putting other elements into a structure from the Materials Project or the Crystallography Open Database and relaxing it with the learned potential PET-OMat"}, "values": {"infrared_active_lines": 11, "strongest_line_cm-1": 50, "its_intensity_km_per_mol": 5312, "total_intensity_km_per_mol": 20292, "highest_polar_longitudinal_frequency_cm-1": 791, "lines": [{"frequency_cm-1": 50, "symmetry": "Eu (⊥ c)", "relative_intensity": 100, "raman_active": false, "kinetic_energy": "O 58%, Ca 40%"}, {"frequency_cm-1": 71, "symmetry": "Eg", "relative_intensity": null, "raman_active": true, "kinetic_energy": "Ca 69%, Ti 21%"}, {"frequency_cm-1": 110, "symmetry": "Eu (⊥ c)", "relative_intensity": 19, "raman_active": false, "kinetic_energy": "Sr 71%, O 16%"}, {"frequency_cm-1": 151, "symmetry": "Eg", "relative_intensity": null, "raman_active": true, "kinetic_energy": "O 73%, Ti 24%"}, {"frequency_cm-1": 170, "symmetry": "A2u (∥ c)", "relative_intensity": 2, "raman_active": false, "kinetic_energy": "Sr 74%"}, {"frequency_cm-1": 204, "symmetry": "Eu (⊥ c)", "relative_intensity": 81, "raman_active": false, "kinetic_energy": "Ti 56%, O 34%", "motion": "stretches Ti–O"}, {"frequency_cm-1": 205, "symmetry": "Eg", "relative_intensity": null, "raman_active": true, "kinetic_energy": "Ti 50%, O 42%", "motion": "stretches Ti–O"}, {"frequency_cm-1": 215, "symmetry": "Eu (⊥ c)", "relative_intensity": 0, "raman_active": false, "kinetic_energy": "O 63%, Ca 20%, Ti 16%"}, {"frequency_cm-1": 230, "symmetry": "A1g", "relative_intensity": null, "raman_active": true, "kinetic_energy": "Ti 55%, O 45%"}, {"frequency_cm-1": 241, "symmetry": "A2u (∥ c)", "relative_intensity": 42, "raman_active": false, "kinetic_energy": "Ca 57%, O 41%"}, {"frequency_cm-1": 263, "symmetry": "Eg", "relative_intensity": null, "raman_active": true, "kinetic_energy": "O 76%, Ca 20%"}, {"frequency_cm-1": 275, "symmetry": "B2u", "relative_intensity": null, "raman_active": false, "kinetic_energy": "O 100%"}, {"frequency_cm-1": 281, "symmetry": "A1g", "relative_intensity": null, "raman_active": true, "kinetic_energy": "Ca 97%"}, {"frequency_cm-1": 293, "symmetry": "B1g", "relative_intensity": null, "raman_active": true, "kinetic_energy": "O 100%"}, {"frequency_cm-1": 298, "symmetry": "Eu (⊥ c)", "relative_intensity": 3, "raman_active": false, "kinetic_energy": "O 99%"}, {"frequency_cm-1": 313, "symmetry": "A2u (∥ c)", "relative_intensity": 54, "raman_active": false, "kinetic_energy": "Ti 62%, O 24%", "motion": "stretches Ti–O"}, {"frequency_cm-1": 503, "symmetry": "A1g", "relative_intensity": null, "raman_active": true, "kinetic_energy": "O 73%, Ti 24%"}, {"frequency_cm-1": 525, "symmetry": "A2u (∥ c)", "relative_intensity": 18, "raman_active": false, "kinetic_energy": "O 97%", "motion": "stretches Ti–O"}, {"frequency_cm-1": 565, "symmetry": "Eg", "relative_intensity": null, "raman_active": true, "kinetic_energy": "O 99%", "motion": "stretches Ti–O"}, {"frequency_cm-1": 574, "symmetry": "Eu (⊥ c)", "relative_intensity": 61, "raman_active": false, "kinetic_energy": "O 100%", "motion": "stretches Ti–O"}, {"frequency_cm-1": 688, "symmetry": "A1g", "relative_intensity": null, "raman_active": true, "kinetic_energy": "O 80%, Ti 19%", "motion": "stretches Ti–O"}, {"frequency_cm-1": 710, "symmetry": "A2u (∥ c)", "relative_intensity": 1, "raman_active": false, "kinetic_energy": "O 95%", "motion": "stretches Ti–O"}]}, "ground_state": {"method": "r²SCAN", "program": "dft", "energy_above_hull_meV_per_atom": 21, "magnetic_order": "none"}, "notes_on_the_results": {"notes": ["The second strongest line, at 204 cm⁻¹, is 81% as strong as the strongest, so a small error could make them change places.", "The Born charges, as means over directions and each element's atoms, are 2.47 for Sr, 2.49 for Ca, 6.55 for Ti and −2.93 for O. A line's dipole needn't follow from the mean Born charges, since their principal values run from −5.45 to −1.69 for O.", "The polar mode at 50 cm⁻¹ is so soft that a small error in the forces would move it far."]}, "run_times": {"this_property": ["r²SCAN DFPT Γ-point phonons, permittivity and Born charges with their ground state (12 atoms, 100 k-points, further k-points of its own for the field's response): 21 s on 16 vCPUs (AMD EPYC)."]}}